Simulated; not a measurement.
{"formula": "SmOCl", "space_group": "P4/nmm", "property": "Raman spectrum", "method": {"name": "harmonic modes at Γ, from force constants, Born charges and Raman tensors by perturbation theory in r²SCAN, with Placzek's formula for a powder's areas at 532 nm and 300 K, off resonance", "program": "Our DFT code for the Raman tensors, 0.2.0 for the vibrations, the Born charges and the permittivity for the crystal's structure, with our own scripts for the modes, their symmetries and their areas", "known_error": "In our tests on 40 insulators, half of 110 measured Raman lines were met within 1.4%, and nine in ten within 7%; the line of largest area was the one that is measured strongest in 8 of 10 crystals (whose spectra we took from memory), and no efficiency was set against a measured one."}, "notes": ["Strongest means of largest area. Widths aren't calculated, and a narrow line may stand taller.", "Only a few kinds of bond are examined in naming a mode's motion, so it may also stretch others.", "Our tests of these vibrations against measurement had no crystal with a partly filled 4f shell in the core.", "The remaining notes are on the crystal's structure and ground state.", "Sm is calculated as trivalent, with its 4f electrons held in the core, so their moment and levels are left out. Its PAW file is pslibrary's, regenerated with an added f projector that was set by agreement with VASP.", "Sm's empty 4f level may really lie below the conduction band, and narrow the gap.", "The gap in r²SCAN is usually too narrow, unless a real 4f level lies inside it."], "caution": "Some of these results are doubtful; see the notes after them.", "values": {"lines_allowed_by_symmetry": 6, "strongest_line_cm-1": 501, "strongest_line_percent_of_area": 34, "strongest_line_efficiency_1e-9_per_cm_per_sr": null, "total_efficiency_1e-9_per_cm_per_sr": null, "lines": [{"frequency_cm-1": 120, "symmetry": "Eg", "area_percent_of_strongest": 33, "kinetic_energy_and_motion": "Sm 99%"}, {"frequency_cm-1": 182, "symmetry": "A1g", "area_percent_of_strongest": 57, "kinetic_energy_and_motion": "Sm 85%"}, {"frequency_cm-1": 189, "symmetry": "Eg", "area_percent_of_strongest": 5, "kinetic_energy_and_motion": "Cl 100%"}, {"frequency_cm-1": 224, "symmetry": "A1g", "area_percent_of_strongest": 9, "kinetic_energy_and_motion": "Cl 85%"}, {"frequency_cm-1": 379, "symmetry": "B1g", "area_percent_of_strongest": 88, "kinetic_energy_and_motion": "O 100%; stretches Sm–O"}, {"frequency_cm-1": 501, "symmetry": "Eg", "area_percent_of_strongest": 100, "kinetic_energy_and_motion": "O 100%; stretches Sm–O"}], "optical_modes_by_where_symmetry_allows_them": {"Raman": "2A1g + B1g + 3Eg", "infrared": "2A2u + 2Eu"}, "mean_electronic_permittivity": 4.06}, "structure": {"origin_choice": 2, "cell": {"a": 3.985, "c": 6.743}, "sites": [["Sm", "2c", 0.25, 0.25, 0.1719], ["O", "2a", 0.75, 0.25, 0], ["Cl", "2c", 0.25, 0.25, 0.6285]], "relaxed_in": "r²SCAN", "starting_structure": "a measured one from the Crystallography Open Database"}, "ground_state": {"method": "r²SCAN", "program": "our DFT code", "energy_above_hull_meV_per_atom": 0, "magnetic_order_without_4f_moments": "none"}, "notes_on_the_results": {"notes": ["The line at 379 cm⁻¹ is 88% as strong as the strongest, so a small error could make them change places.", "A separate calculation of its harmonic spectrum, by frozen waves, found no imaginary mode at its own wavevectors.", "The structure was relaxed with older ones, and in this build has forces of up to 0.11 eV/Å. The vibrations, the Born charges and the permittivity have the older ones too. That build's file for Sm also holds the 4f electrons in the core, which may make the lines too weak, so their efficiencies have no value. It would give slightly different vibrations and structure, which could change the weaker lines' areas, but all the values are for the printed structure.", "The remaining notes are on the crystal's structure and ground state.", "Only estimates put some other structures of this formula higher, so one may still be lower. They rest partly on a stored DFT result in VASP's r²SCAN, shifted by a fit to the scale of our DFT code's r²SCAN, and partly on a structure that a learned potential relaxed, and DFT didn't."]}, "run_times": {"this_property": ["Our DFT code, r²SCAN DFPT Γ-point phonons, permittivity and Born charges with their ground state (6 atoms, 96 k-points, 384-point k-mesh for the field's response in a reduced basis, 864-point k-mesh for the sum of the electric susceptibility): 60 s on 4 vCPUs (AMD EPYC 9R45).", "Our DFT code, r²SCAN DFPT Raman tensors and χ⁽²⁾ with their ground state (6 atoms, 48 k-points, further k-points of its own for the field's response): 14 s on 16 vCPUs (Intel Xeon).", "Together these used 7.6 vCPU-minutes."]}}